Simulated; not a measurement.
{"formula": "Sr2GdCu2GaO7", "space_group": "Ima2", "property": "relaxed structure and formation energy", "method": {"name": "r²SCAN", "program": "dft", "known_error": "On oxides and halides in our tests, it missed measured formation enthalpies by 0.07 eV per atom and volumes by 1% on average. Its competing phases and elements may have used any of our builds. Put on one zero, their energies agreed within 0.13 meV per atom in nine of ten, but about one magnetic run in fifty ended in another state."}, "notes": ["A learned potential took the relaxation's first steps, and DFT finished it. No distortion of lower symmetry was looked for, except any that an order of spins or orbitals brings, so the crystal may be unstable against one.", "The hull is built from a list of measured and predicted phases of these elements, in the same method. Most of those were relaxed by a learned potential and then loosely by DFT, which in a few left the potential's cell as it was.", "In our tests the cohesive energies of 22 transition metals missed by 0.4 eV per atom on average, and a compound carries its elements' errors in proportion.", "A label such as O1 counts that element's sites, in the structure's order.", "Our list of phases has no other structure of this formula, so none was compared.", "r²SCAN can choose the wrong magnetic order, or give one to a crystal that really has none."], "caution": "Some of these results are doubtful; see the notes after them.", "values": {"formation_energy_eV_per_atom": -2.342, "energy_above_hull_meV_per_atom": 0, "cohesive_energy_eV_per_atom": 5.28, "band_gap_eV": 0.46, "gap_is_direct": false, "least_direct_gap_eV": 1.14, "density_g_per_cm3": 6.28, "volume_Å3_per_atom": 13.05, "magnetic_order": "antiferromagnetic", "kind_of_order_is_decided_in_this_method": false, "net_moment_μB_per_formula_unit": 0.0, "dimensions_of_bonding": 3, "is_polar": true, "nearest_neighbours_Å": {"Ga–O": 1.83, "Cu–O": 1.93, "Gd–O": 2.4, "Sr–O": 2.46}, "neighbours": {"Sr": "9 O at 2.46 to 3.12 Å", "Gd": "8 O at 2.40 to 2.46 Å [GdO₈ cube]", "Cu": "5 O (2 at 1.93, 2 at 1.94 and 1 at 2.39 Å) [CuO₅ square pyramid]", "Ga": "4 O (2 at 1.83, 1 at 1.89 and 1 at 1.90 Å) [GaO₄ tetrahedron, angles 103 to 134°]", "O1": "2 Ga at 1.89 and 1.90 Å (124° apart) and 2 Sr at 2.46 Å", "O2 and O3": "2 Cu at 1.93 to 1.94 Å (167 to 171° apart), 2 Gd at 2.40 to 2.46 Å and 2 Sr at 2.74 to 2.80 Å", "O4": "1 Ga at 1.83 Å, 1 Cu at 2.39 Å and 4 Sr at 2.49 to 3.12 Å"}, "shortest_distances_of_other_pairs_Å": {"Gd–Cu": 3.17, "Sr–Cu": 3.22, "Cu–Cu": 3.33, "Sr–Ga": 3.34, "Ga–Ga": 3.34, "Sr–Gd": 3.47, "Sr–Sr": 3.72, "Gd–Gd": 3.85}, "lowest_mixture_of_other_formulas": [{"formula": "SrCuO2", "space_group": "Cmcm", "share_of_atoms": 0.462, "formation_energy_eV_per_atom": -1.941, "structure_is_from": "the Materials Project"}, {"formula": "Gd3GaO6", "space_group": "Cmc2_1", "share_of_atoms": 0.256, "formation_energy_eV_per_atom": -3.349, "structure_is_from": "the Materials Project"}, {"formula": "Sr3Ga4O9", "space_group": "P-1", "share_of_atoms": 0.205, "formation_energy_eV_per_atom": -2.548, "structure_is_from": "the Materials Project"}, {"formula": "CuO", "space_group": "C2/c", "share_of_atoms": 0.077, "formation_energy_eV_per_atom": -0.771, "structure_is_from": "the Materials Project"}], "energy_above_that_mixture_meV_per_atom": -6}, "structure": {"cell": {"a": 22.939, "b": 5.489, "c": 5.39}, "sites": [["Sr", "8c", 0.1514, 0.0159, 0], ["Gd", "4a", 0, 0, -0.0029], ["Cu", "8c", 0.0727, 0.5008, -0.0031], ["Ga", "4b", 0.25, 0.57, 0.0386], ["O", "4b", 0.25, 0.6194, 0.3872], ["O", "8c", 0.0635, 0.2477, 0.7489], ["O", "8c", 0.066, 0.7511, 0.2455], ["O", "8c", 0.1764, 0.0432, 0.4747]], "relaxed_in": "r²SCAN", "before_relaxation": {"source": "a calculated one from the Open Quantum Materials Database", "space_group": "Ima2", "cell": {"a": 22.928, "b": 5.471, "c": 5.371}, "sites": [["Sr", "8c", 0.1512, 0.0141, 0], ["Gd", "4a", 0, 0, 0.0032], ["Cu", "8c", 0.0731, 0.5006, 0.0016], ["Ga", "4b", 0.25, 0.5668, 0.0335], ["O", "4b", 0.25, 0.6163, 0.3857], ["O", "8c", 0.0626, 0.2483, 0.753], ["O", "8c", 0.0654, 0.7494, 0.252], ["O", "8c", 0.1759, 0.0464, 0.4679]]}}, "notes_on_the_results": {"notes": ["Through its 9 O, Sr shares faces with 4 Sr, 1 Gd and 4 Cu, edges with 2 Ga, and corners with 5 Sr, 4 Gd and 2 Ga. Through its 8 O, Gd shares faces with 2 Sr, edges with 4 Gd and 8 Cu, and corners with 8 Sr. Through its 5 O, Cu shares faces with 4 Sr, edges with 4 Gd, and corners with 4 Cu (Cu–O–Cu 167 to 171°) and 1 Ga. Through its 4 O, Ga shares edges with 4 Sr, and corners with 4 Sr, 2 Cu and 2 Ga (Ga–O–Ga 124°).", "The formation energy is relative to fcc Sr (ferromagnetic in r²SCAN, unlike the real metal; the moments lower that metal by about 8 meV per Sr atom), ferromagnetic hcp Gd, fcc Cu, α-Ga and O₂ molecules.", "The magnetic order is undecided, since the lowest states are too close to rank with confidence.", "The band gap is indirect, from the zone-boundary point k = (0.5, 0.5, 0) to the zone-boundary point k = (0, 0.5, 0.5). The least direct gap lies at the zone-boundary point k = (0, 0.5, 0.5). Here k is in the reciprocal axes of the conventional cell.", "Without a U, the gap in r²SCAN of a compound with moments on an open d shell can be several times too narrow."]}, "run_times": {"relaxation_and_ground_state": ["The learned potential PET-OMat, first guess at the structure, which DFT may not use (26 atoms): 8 s on 4 vCPUs (AMD EPYC).", "r²SCAN single point, 2 runs (26 atoms, 25 k-points, spin-polarised): 42 to 45 s each on 4 vCPUs (AMD EPYC).", "r²SCAN single point, 19 runs (spin-polarised): from 23 s (26 atoms, 72 k-points, light settings) to 1.9 min (26 atoms, 147 k-points) on 16 vCPUs (AMD EPYC), summing to 16 min.", "r²SCAN relaxation, 5 runs (26 atoms, 147 k-points, spin-polarised): from 67 s (6 steps) to 2.8 min (5 steps) on 16 vCPUs (AMD EPYC), summing to 8.8 min.", "r²SCAN single point, 6 runs (26 atoms, 72 k-points, spin-polarised, light settings): 95 s to 4.3 min each on 16 vCPUs (AMD EPYC), summing to 15 min.", "r²SCAN single point (26 atoms, 25 k-points, spin-polarised): 44 s on 4 vCPUs (AMD EPYC).", "r²SCAN relaxation (26 atoms, 147 k-points, spin-polarised, 7 steps): 96 s on 16 vCPUs (AMD EPYC).", "r²SCAN single point with band energies, 6 runs (26 atoms, 147 k-points, spin-polarised): from 2.0 min (bands at 40 k-points) to 3.9 min (bands at 246 k-points) on 16 vCPUs (AMD EPYC), summing to 15 min.", "Together these used 15 vCPU-hours."]}}